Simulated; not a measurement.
{"formula": "RbAu2SbSe4", "space_group": "I222", "property": "Mössbauer parameters", "of": {"nucleus": "197Au"}, "method": {"name": "r²SCAN+rVV10", "program": "dft", "known_error": "Those of linear gold(I) were 11 to 38% too small, and those of square-planar gold(III) up to 1.9 mm/s off, most of all where the measured one is near zero."}, "notes": ["Spin–orbit coupling is left out, which can move the gradients at and beside Au and Sb. In our tests it moved some heavy elements' by next to nothing, and Bi's in Bi₂Se₃ by over half.", "The remaining notes are on the crystal's structure and ground state.", "Without spin–orbit coupling, a narrow gap in r²SCAN+rVV10 of a compound of Sb, Te, Hg or Tl can be too wide as well as too narrow."], "structure": {"cell": {"a": 6.656, "b": 8.327, "c": 8.848}, "sites": [["Rb", "2a", 0, 0, 0], ["Au", "4j", 0, 0.5, 0.1707], ["Sb", "2c", 0, 0, 0.5], ["Se", "8k", 0.211, 0.1787, 0.333]], "relaxed_in": "r²SCAN+rVV10", "starting_structure": "a calculated one from the Alexandria database"}, "values": {"sites": {"Au": {"isomer_shift_mm_per_s": null, "quadrupole_splitting_mm_per_s": -4.52, "Vzz_1e21_V_per_m2": -42.3, "asymmetry": 0.23, "Vzz_axis": "towards a neighbouring Se"}}}, "ground_state": {"method": "r²SCAN+rVV10", "program": "dft", "energy_above_hull_meV_per_atom": 63, "magnetic_order": "none"}, "notes_on_the_results": {"notes": ["The parameters are for atoms at rest. Velocities are for the γ ray of 77.3 keV. The splitting has the sign of eQVzz, for the ground level's tabulated quadrupole moment Q of +547 mb (Stone, IAEA, INDC(NDS)-0833, 2021).", "At Au the isomer shift comes out as +1.83 mm/s.", "By Löwdin's projections in the DFT code, Au's d orbitals hold 9.72 electrons, and dxy + dx²−y² − (dxz + dyz)/2 − dz² is +0.20, with z along the axis of Vzz. These counts move charge from anions to cations, so they compare only between sites with like neighbours, and to about 0.03 electron. A positive imbalance makes Vzz more positive, but uneven p orbitals, which aren't counted, often outweigh it.", "The isomer shift is against a source in Pt, from the density at the nucleus by a straight line that is fitted to the measured shifts of 12 sites. It misses those by nearly a fifth of their range, so the shift isn't given as a value."]}, "run_times": {"this_property": ["r²SCAN+rVV10 single point with electric field gradients (8 atoms, 192 k-points): 18 s on 4 vCPUs (Intel Xeon).", "r²SCAN+rVV10 single point (8 atoms, 192 k-points): 51 s on 4 vCPUs (Intel Xeon).", "Together these used 4.6 vCPU-minutes."]}}